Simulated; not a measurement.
{"series": "Fluorite oxides with 1 Ba on cation sites and 1 anion vacancy, in a cell of 32 formula units, as a (001) film at -1% strain", "what_changes": "the host", "about": "These values are gathered from the members' own records, and the series may have further members that aren't given here. A pair of members is compared in the methods that have both. The methods disagree on it if two put it in opposite orders, each by more than any stated margin, and it's otherwise too close to tell if one is within that margin. Signs are counted likewise. A percentage is null where the mean size is within the margin. Agreement between methods doesn't show that they're right.", "quantities": [{"quantity": "the monoclinic (P2₁/c) phase's energy over that of the polar phase in the film's named orientation, in meV per formula unit", "methods_and_checks": ["DFT, from structures that the learned potential PET-MAD proposed. Each semilocal functional has its own relaxations, and any other method is a single point on those of r²SCAN+rVV10. A film is a bulk cell, strained from its own composition's stress-free polar phase. This phase takes its lowest orientation on that plane in r²SCAN+rVV10, while the polar one that it's set against isn't turned. The other methods mostly keep that orientation, which needn't be their lowest. The nearest checks against measurements follow, for r²SCAN+rVV10. The tetragonal phase's energy over the monoclinic's at 0 K, against the heats of that change in hot HfO2 and ZrO2: 28% too high on 2 values (mark 30%); the change is 98% off. This missed our marks. Whether the dopants with which one lab found a high remanent polarisation (Y, La, Sr, Ba, Nd, Sm and Er) favour polar over monoclinic HfO2, at 6.25%, more than those with a low one (Al, Ga, In, Mg, Co and Ni): 42 of 42 pairs go the right way. This met our marks. The order within either group wasn't tested. Which way HfO2's phases move with more Y, Sr, Ba, Mg or Ce, against experiment: 5 of 6 go the right way. This met our marks. The wrong one is Mg's."], "members": [{"member": "Hf0.5Zr0.5O2", "r²SCAN+rVV10": -16.6, "r²SCAN": -30.3, "PBEsol": -31.1, "LDA": -19.5, "HSE06": -37.0}, {"member": "HfO2", "r²SCAN+rVV10": -21.8, "r²SCAN": -36.1, "PBEsol": -35.9, "LDA": -25.3, "HSE06": -40.2}, {"member": "ZrO2", "r²SCAN+rVV10": -14.2, "r²SCAN": -27.2, "PBEsol": -29.0, "LDA": -16.4, "HSE06": -35.4}], "agreement": {"margin": 2.0, "all methods": {"on_each_member's_sign": {"agree": 3, "disagree": 0}, "on_each_pair's_order": {"agree": 2, "disagree": 0, "too_close_to_tell": 1}}, "r²SCAN against r²SCAN+rVV10": {"on_each_member's_sign": {"agree": 3, "disagree": 0}, "on_each_pair's_order": {"agree": 3, "disagree": 0}, "mean_difference": -13.7, "mean_absolute_difference_as_percent_of_the_mean_size": 77.9, "mean_absolute_difference_in_changes_between_members_as_percent_of_their_mean_size": 17.1}, "PBEsol against r²SCAN+rVV10": {"on_each_member's_sign": {"agree": 3, "disagree": 0}, "on_each_pair's_order": {"agree": 3, "disagree": 0}, "mean_difference": -14.5, "mean_absolute_difference_as_percent_of_the_mean_size": 82.5, "mean_absolute_difference_in_changes_between_members_as_percent_of_their_mean_size": 9.2}, "LDA against r²SCAN+rVV10": {"on_each_member's_sign": {"agree": 3, "disagree": 0}, "on_each_pair's_order": {"agree": 3, "disagree": 0}, "mean_difference": -2.87, "mean_absolute_difference_as_percent_of_the_mean_size": 16.3, "mean_absolute_difference_in_changes_between_members_as_percent_of_their_mean_size": 17.1}, "HSE06 against r²SCAN+rVV10": {"on_each_member's_sign": {"agree": 3, "disagree": 0}, "on_each_pair's_order": {"agree": 2, "disagree": 0, "too_close_to_tell": 1}, "mean_difference": -20.0, "mean_absolute_difference_as_percent_of_the_mean_size": 114.1, "mean_absolute_difference_in_changes_between_members_as_percent_of_their_mean_size": 36.8}}}, {"quantity": "the tetragonal (P4₂/nmc) phase's energy over that of the polar phase in the film's named orientation, in meV per formula unit", "methods_and_checks": ["DFT, from structures that the learned potential PET-MAD proposed. Each semilocal functional has its own relaxations, and any other method is a single point on those of r²SCAN+rVV10. A film is a bulk cell, strained from its own composition's stress-free polar phase. This phase takes its lowest orientation on that plane in r²SCAN+rVV10, while the polar one that it's set against isn't turned. The other methods mostly keep that orientation, which needn't be their lowest. The nearest checks against measurements follow, for r²SCAN+rVV10. The tetragonal phase's energy over the monoclinic's at 0 K, against the heats of that change in hot HfO2 and ZrO2: 28% too high on 2 values (mark 30%); the change is 98% off. This missed our marks. Whether the dopants with which one lab found a high remanent polarisation (Y, La, Sr, Ba, Nd, Sm and Er) favour polar over monoclinic HfO2, at 6.25%, more than those with a low one (Al, Ga, In, Mg, Co and Ni): 42 of 42 pairs go the right way. This met our marks. The order within either group wasn't tested. Which way HfO2's phases move with more Y, Sr, Ba, Mg or Ce, against experiment: 5 of 6 go the right way. This met our marks. The wrong one is Mg's."], "members": [{"member": "Hf0.5Zr0.5O2", "note": "Its own record lists a doubt. The cell that is listed as tetragonal is so only on average. It has distorted with the cell's own period, and only 52% of the Hf and Zr that could have eight bonds keep them. An undistorted tetragonal phase would lie higher.", "r²SCAN": 54.1, "PBEsol": 46.3, "LDA": 38.0, "HSE06": 49.2}, {"member": "HfO2", "note": "Its own record lists a doubt. The cell that is listed as tetragonal is so only on average. It has distorted with the cell's own period, and only 55% of the Hf and Zr that could have eight bonds keep them. An undistorted tetragonal phase would lie higher.", "r²SCAN+rVV10": 70.5, "r²SCAN": 71.7, "PBEsol": 61.4, "LDA": 55.8, "HSE06": 61.5}, {"member": "ZrO2", "r²SCAN+rVV10": 31.3, "r²SCAN": 33.3, "PBEsol": 28.1, "LDA": 16.1, "HSE06": 31.7}]}, {"quantity": "the best-oriented polar phase's energy over that of the polar phase in the film's named orientation, in meV per formula unit", "methods_and_checks": ["DFT, from structures that the learned potential PET-MAD proposed. Each semilocal functional has its own relaxations, and any other method is a single point on those of r²SCAN+rVV10. A film is a bulk cell, strained from its own composition's stress-free polar phase. This phase takes its lowest orientation on that plane in r²SCAN+rVV10, while the polar one that it's set against isn't turned. The other methods mostly keep that orientation, which needn't be their lowest. The nearest checks against measurements follow, for r²SCAN+rVV10. The tetragonal phase's energy over the monoclinic's at 0 K, against the heats of that change in hot HfO2 and ZrO2: 28% too high on 2 values (mark 30%); the change is 98% off. This missed our marks. Whether the dopants with which one lab found a high remanent polarisation (Y, La, Sr, Ba, Nd, Sm and Er) favour polar over monoclinic HfO2, at 6.25%, more than those with a low one (Al, Ga, In, Mg, Co and Ni): 42 of 42 pairs go the right way. This met our marks. The order within either group wasn't tested. Which way HfO2's phases move with more Y, Sr, Ba, Mg or Ce, against experiment: 5 of 6 go the right way. This met our marks. The wrong one is Mg's."], "members": [{"member": "Hf0.5Zr0.5O2", "r²SCAN+rVV10": 0.0, "r²SCAN": 0.0, "PBEsol": 0.0, "LDA": 0.0, "HSE06": 0.0}, {"member": "HfO2", "r²SCAN+rVV10": 0.0, "r²SCAN": 0.0, "PBEsol": 0.0, "LDA": 0.0, "HSE06": 0.0}, {"member": "ZrO2", "r²SCAN+rVV10": 0.0, "r²SCAN": 0.0, "PBEsol": 0.0, "LDA": 0.0, "HSE06": 0.0}], "agreement": {"margin": 2.0, "all methods": {"on_each_member's_sign": {"agree": 0, "disagree": 0, "too_close_to_tell": 3}, "on_each_pair's_order": {"agree": 0, "disagree": 0, "too_close_to_tell": 3}}, "r²SCAN against r²SCAN+rVV10": {"on_each_member's_sign": {"agree": 0, "disagree": 0, "too_close_to_tell": 3}, "on_each_pair's_order": {"agree": 0, "disagree": 0, "too_close_to_tell": 3}, "mean_difference": 0.0, "mean_absolute_difference_as_percent_of_the_mean_size": null, "mean_absolute_difference_in_changes_between_members_as_percent_of_their_mean_size": null}, "PBEsol against r²SCAN+rVV10": {"on_each_member's_sign": {"agree": 0, "disagree": 0, "too_close_to_tell": 3}, "on_each_pair's_order": {"agree": 0, "disagree": 0, "too_close_to_tell": 3}, "mean_difference": 0.0, "mean_absolute_difference_as_percent_of_the_mean_size": null, "mean_absolute_difference_in_changes_between_members_as_percent_of_their_mean_size": null}, "LDA against r²SCAN+rVV10": {"on_each_member's_sign": {"agree": 0, "disagree": 0, "too_close_to_tell": 3}, "on_each_pair's_order": {"agree": 0, "disagree": 0, "too_close_to_tell": 3}, "mean_difference": 0.0, "mean_absolute_difference_as_percent_of_the_mean_size": null, "mean_absolute_difference_in_changes_between_members_as_percent_of_their_mean_size": null}, "HSE06 against r²SCAN+rVV10": {"on_each_member's_sign": {"agree": 0, "disagree": 0, "too_close_to_tell": 3}, "on_each_pair's_order": {"agree": 0, "disagree": 0, "too_close_to_tell": 3}, "mean_difference": 0.0, "mean_absolute_difference_as_percent_of_the_mean_size": null, "mean_absolute_difference_in_changes_between_members_as_percent_of_their_mean_size": null}}}, {"quantity": "the polar phase's gap, in eV", "methods_and_checks": ["DFT, from structures that the learned potential PET-MAD proposed. Each semilocal functional has its own relaxations, and any other method is a single point on those of r²SCAN+rVV10. A film is a bulk cell, strained from its own composition's stress-free polar phase. The gap counts a defect's level. The nearest checks against measurements follow. The HSE06 gap, against a film of Hf0.5Zr0.5O2: 6% too high on 1 value (mark 10%). This met our marks."], "members": [{"member": "Hf0.5Zr0.5O2", "r²SCAN+rVV10": 4.37, "r²SCAN": 4.38, "PBEsol": 3.84, "LDA": 3.84, "HSE06": 5.46}, {"member": "HfO2", "r²SCAN+rVV10": 4.55, "r²SCAN": 4.56, "PBEsol": 3.97, "LDA": 3.95, "HSE06": 5.63}, {"member": "ZrO2", "r²SCAN+rVV10": 4.26, "r²SCAN": 4.26, "PBEsol": 3.73, "LDA": 3.74, "HSE06": 5.34}], "agreement": {"margin": 0.03, "all methods": {"on_each_member's_sign": {"agree": 3, "disagree": 0}, "on_each_pair's_order": {"agree": 3, "disagree": 0}}, "r²SCAN against r²SCAN+rVV10": {"on_each_member's_sign": {"agree": 3, "disagree": 0}, "on_each_pair's_order": {"agree": 3, "disagree": 0}, "mean_difference": 0.00667, "mean_absolute_difference_as_percent_of_the_mean_size": 0.2, "mean_absolute_difference_in_changes_between_members_as_percent_of_their_mean_size": 3.4}, "PBEsol against r²SCAN+rVV10": {"on_each_member's_sign": {"agree": 3, "disagree": 0}, "on_each_pair's_order": {"agree": 3, "disagree": 0}, "mean_difference": -0.547, "mean_absolute_difference_as_percent_of_the_mean_size": 12.4, "mean_absolute_difference_in_changes_between_members_as_percent_of_their_mean_size": 17.2}, "LDA against r²SCAN+rVV10": {"on_each_member's_sign": {"agree": 3, "disagree": 0}, "on_each_pair's_order": {"agree": 3, "disagree": 0}, "mean_difference": -0.55, "mean_absolute_difference_as_percent_of_the_mean_size": 12.5, "mean_absolute_difference_in_changes_between_members_as_percent_of_their_mean_size": 27.6}, "HSE06 against r²SCAN+rVV10": {"on_each_member's_sign": {"agree": 3, "disagree": 0}, "on_each_pair's_order": {"agree": 3, "disagree": 0}, "mean_difference": 1.08, "mean_absolute_difference_as_percent_of_the_mean_size": 24.7, "mean_absolute_difference_in_changes_between_members_as_percent_of_their_mean_size": 3.4}}}, {"quantity": "the barrier to uniform reversal by the tetragonal structure, in meV per formula unit", "methods_and_checks": ["DFT, from structures that the learned potential PET-MAD proposed. Each semilocal functional has its own relaxations, and any other method is a single point on those of r²SCAN+rVV10. A film is a bulk cell, strained from its own composition's stress-free polar phase. A barrier is its top over the starting state, so it leaves out the larger climb from any lower structure on the way. Barriers have no measured values. The nearest checks against measurements follow, for r²SCAN+rVV10. The steepest slope of a uniform reversal's energy against its polarisation, on the route where it's least, against the coercive fields along c of (111) HfO2 films with Ce, Y or Zr: 7.7 times as large on 5 values (mark 50%). This missed our marks. Films switch by nuclei and moving walls."], "members": [{"member": "Hf0.5Zr0.5O2", "note": "Its own record lists a doubt. In LDA, the reversed state of the route by the tetragonal structure distorted past our own limits for counting it as that phase, or changed its variant.", "r²SCAN+rVV10": 66.9, "r²SCAN": 65.6, "PBEsol": 61.6, "HSE06": 60.5}, {"member": "HfO2", "r²SCAN+rVV10": 97.7, "r²SCAN": 93.9, "PBEsol": 87.6, "LDA": 88.0, "HSE06": 87.9}, {"member": "ZrO2", "note": "No value, as the reversed state relaxed to a structure nearer to the tetragonal phase."}], "agreement": {"margin": 2.0, "all methods": {"on_each_member's_sign": {"agree": 2, "disagree": 0}, "on_each_pair's_order": {"agree": 1, "disagree": 0}}, "r²SCAN against r²SCAN+rVV10": {"on_each_member's_sign": {"agree": 2, "disagree": 0}, "on_each_pair's_order": {"agree": 1, "disagree": 0}, "mean_difference": -2.55, "mean_absolute_difference_as_percent_of_the_mean_size": 3.1, "mean_absolute_difference_in_changes_between_members_as_percent_of_their_mean_size": 8.1}, "PBEsol against r²SCAN+rVV10": {"on_each_member's_sign": {"agree": 2, "disagree": 0}, "on_each_pair's_order": {"agree": 1, "disagree": 0}, "mean_difference": -7.7, "mean_absolute_difference_as_percent_of_the_mean_size": 9.4, "mean_absolute_difference_in_changes_between_members_as_percent_of_their_mean_size": 15.6}, "HSE06 against r²SCAN+rVV10": {"on_each_member's_sign": {"agree": 2, "disagree": 0}, "on_each_pair's_order": {"agree": 1, "disagree": 0}, "mean_difference": -8.1, "mean_absolute_difference_as_percent_of_the_mean_size": 9.8, "mean_absolute_difference_in_changes_between_members_as_percent_of_their_mean_size": 11.0}}}, {"quantity": "the barrier to uniform reversal across the cation planes, in meV per formula unit", "methods_and_checks": ["DFT, from structures that the learned potential PET-MAD proposed. Each semilocal functional has its own relaxations, and any other method is a single point on those of r²SCAN+rVV10. A film is a bulk cell, strained from its own composition's stress-free polar phase. A barrier is its top over the starting state, so it leaves out the larger climb from any lower structure on the way. Barriers have no measured values. The nearest checks against measurements follow, for r²SCAN+rVV10. The steepest slope of a uniform reversal's energy against its polarisation, on the route where it's least, against the coercive fields along c of (111) HfO2 films with Ce, Y or Zr: 7.7 times as large on 5 values (mark 50%). This missed our marks. Films switch by nuclei and moving walls."], "members": [{"member": "Hf0.5Zr0.5O2", "r²SCAN+rVV10": 139.0, "r²SCAN": 149.2, "PBEsol": 139.3, "LDA": 136.7, "HSE06": 163.2}, {"member": "HfO2", "r²SCAN+rVV10": 152.9, "r²SCAN": 163.9, "PBEsol": 151.6, "LDA": 148.8, "HSE06": 173.7}, {"member": "ZrO2", "r²SCAN+rVV10": 123.2, "r²SCAN": 132.8, "PBEsol": 125.8, "LDA": 124.2, "HSE06": 150.2}], "agreement": {"margin": 2.0, "all methods": {"on_each_member's_sign": {"agree": 3, "disagree": 0}, "on_each_pair's_order": {"agree": 3, "disagree": 0}}, "r²SCAN against r²SCAN+rVV10": {"on_each_member's_sign": {"agree": 3, "disagree": 0}, "on_each_pair's_order": {"agree": 3, "disagree": 0}, "mean_difference": 10.3, "mean_absolute_difference_as_percent_of_the_mean_size": 7.4, "mean_absolute_difference_in_changes_between_members_as_percent_of_their_mean_size": 4.7}, "PBEsol against r²SCAN+rVV10": {"on_each_member's_sign": {"agree": 3, "disagree": 0}, "on_each_pair's_order": {"agree": 3, "disagree": 0}, "mean_difference": 0.533, "mean_absolute_difference_as_percent_of_the_mean_size": 1.0, "mean_absolute_difference_in_changes_between_members_as_percent_of_their_mean_size": 13.1}, "LDA against r²SCAN+rVV10": {"on_each_member's_sign": {"agree": 3, "disagree": 0}, "on_each_pair's_order": {"agree": 3, "disagree": 0}, "mean_difference": -1.8, "mean_absolute_difference_as_percent_of_the_mean_size": 1.8, "mean_absolute_difference_in_changes_between_members_as_percent_of_their_mean_size": 17.2}, "HSE06 against r²SCAN+rVV10": {"on_each_member's_sign": {"agree": 3, "disagree": 0}, "on_each_pair's_order": {"agree": 3, "disagree": 0}, "mean_difference": 24.0, "mean_absolute_difference_as_percent_of_the_mean_size": 17.3, "mean_absolute_difference_in_changes_between_members_as_percent_of_their_mean_size": 20.9}}}, {"quantity": "the barrier on the lowest free path found, in meV per formula unit", "methods_and_checks": ["DFT, from structures that the learned potential PET-MAD proposed. Each semilocal functional has its own relaxations, and any other method is a single point on those of r²SCAN+rVV10. A film is a bulk cell, strained from its own composition's stress-free polar phase. A barrier is its top over the starting state, so it leaves out the larger climb from any lower structure on the way. On a free path the rows of atoms needn't reverse in step, so its barrier depends on the cell's size. The main method is r²SCAN+rVV10. The other methods have only the saddle that is highest in the main one. Barriers have no measured values. The nearest checks against measurements follow, for r²SCAN+rVV10. The steepest slope of a uniform reversal's energy against its polarisation, on the route where it's least, against the coercive fields along c of (111) HfO2 films with Ce, Y or Zr: 7.7 times as large on 5 values (mark 50%). This missed our marks. Films switch by nuclei and moving walls."], "members": [{"member": "Hf0.5Zr0.5O2", "r²SCAN+rVV10": 32.6, "r²SCAN": 33.1, "PBEsol": 30.9, "LDA": 33.0, "HSE06": 35.0}, {"member": "HfO2", "note": "Its own record lists a doubt. In PET-MAD the free path passes through a structure 34 meV per formula unit below both polar states. The barrier that is given counts from the start, and the climb out of that structure is larger.", "r²SCAN+rVV10": 33.7, "r²SCAN": 34.3, "PBEsol": 32.0, "LDA": 33.8, "HSE06": 35.8}, {"member": "ZrO2", "note": "Not every route had a reversed state to search towards.", "r²SCAN+rVV10": 29.0, "r²SCAN": 29.8, "PBEsol": 27.9, "LDA": 30.0, "HSE06": 32.9}], "agreement": {"margin": 2.0, "all methods": {"on_each_member's_sign": {"agree": 3, "disagree": 0}, "on_each_pair's_order": {"agree": 2, "disagree": 0, "too_close_to_tell": 1}}, "r²SCAN against r²SCAN+rVV10": {"on_each_member's_sign": {"agree": 3, "disagree": 0}, "on_each_pair's_order": {"agree": 2, "disagree": 0, "too_close_to_tell": 1}, "mean_difference": 0.633, "mean_absolute_difference_as_percent_of_the_mean_size": 2.0, "mean_absolute_difference_in_changes_between_members_as_percent_of_their_mean_size": 6.4}, "PBEsol against r²SCAN+rVV10": {"on_each_member's_sign": {"agree": 3, "disagree": 0}, "on_each_pair's_order": {"agree": 2, "disagree": 0, "too_close_to_tell": 1}, "mean_difference": -1.5, "mean_absolute_difference_as_percent_of_the_mean_size": 4.7, "mean_absolute_difference_in_changes_between_members_as_percent_of_their_mean_size": 12.8}, "LDA against r²SCAN+rVV10": {"on_each_member's_sign": {"agree": 3, "disagree": 0}, "on_each_pair's_order": {"agree": 2, "disagree": 0, "too_close_to_tell": 1}, "mean_difference": 0.5, "mean_absolute_difference_as_percent_of_the_mean_size": 1.6, "mean_absolute_difference_in_changes_between_members_as_percent_of_their_mean_size": 19.1}, "HSE06 against r²SCAN+rVV10": {"on_each_member's_sign": {"agree": 3, "disagree": 0}, "on_each_pair's_order": {"agree": 2, "disagree": 0, "too_close_to_tell": 1}, "mean_difference": 2.8, "mean_absolute_difference_as_percent_of_the_mean_size": 8.8, "mean_absolute_difference_in_changes_between_members_as_percent_of_their_mean_size": 38.3}}}, {"quantity": "the polarisation that reverses by the tetragonal structure, in μC/cm²", "methods_and_checks": ["DFT, from structures that the learned potential PET-MAD proposed. Each semilocal functional has its own relaxations, and any other method is a single point on those of r²SCAN+rVV10. A film is a bulk cell, strained from its own composition's stress-free polar phase. The nearest checks against measurements follow, for r²SCAN+rVV10. The polarisation by the tetragonal route, against spontaneous ones inferred from Y-doped HfO2 films: 12% off on 3 values (mark 20%). This met our marks. That polarisation, against √3 times the remanent one of (111) HfO2 films with Ce, Y or Zr: 2.1 times as large on 5 values (mark 20%); the changes are 46% off; 2 of 2 go the right way. This missed our marks. A remanent value counts only the part of a film that is polar and switches."], "members": [{"member": "Hf0.5Zr0.5O2", "note": "Its own record lists a doubt. In LDA, the reversed state of the route by the tetragonal structure distorted past our own limits for counting it as that phase, or changed its variant.", "r²SCAN+rVV10": 49.6, "r²SCAN": 48.4, "PBEsol": 50.6}, {"member": "HfO2", "r²SCAN+rVV10": 50.9, "r²SCAN": 49.3, "PBEsol": 51.1, "LDA": 53.0}, {"member": "ZrO2", "note": "No value, as the reversed state relaxed to a structure nearer to the tetragonal phase."}], "agreement": {"margin": 0.3, "all methods": {"on_each_member's_sign": {"agree": 2, "disagree": 0}, "on_each_pair's_order": {"agree": 1, "disagree": 0}}, "r²SCAN against r²SCAN+rVV10": {"on_each_member's_sign": {"agree": 2, "disagree": 0}, "on_each_pair's_order": {"agree": 1, "disagree": 0}, "mean_difference": -1.4, "mean_absolute_difference_as_percent_of_the_mean_size": 2.8, "mean_absolute_difference_in_changes_between_members_as_percent_of_their_mean_size": 30.8}, "PBEsol against r²SCAN+rVV10": {"on_each_member's_sign": {"agree": 2, "disagree": 0}, "on_each_pair's_order": {"agree": 1, "disagree": 0}, "mean_difference": 0.6, "mean_absolute_difference_as_percent_of_the_mean_size": 1.2, "mean_absolute_difference_in_changes_between_members_as_percent_of_their_mean_size": 61.5}}}, {"quantity": "the polarisation that reverses across the cation planes, in μC/cm²", "methods_and_checks": ["DFT, from structures that the learned potential PET-MAD proposed. Each semilocal functional has its own relaxations, and any other method is a single point on those of r²SCAN+rVV10. A film is a bulk cell, strained from its own composition's stress-free polar phase. The nearest checks against measurements follow, for r²SCAN+rVV10. The polarisation by the tetragonal route, against spontaneous ones inferred from Y-doped HfO2 films: 12% off on 3 values (mark 20%). This met our marks. That polarisation, against √3 times the remanent one of (111) HfO2 films with Ce, Y or Zr: 2.1 times as large on 5 values (mark 20%); the changes are 46% off; 2 of 2 go the right way. This missed our marks. A remanent value counts only the part of a film that is polar and switches."], "members": [{"member": "Hf0.5Zr0.5O2", "r²SCAN+rVV10": 62.9, "r²SCAN": 64.2, "PBEsol": 63.2, "LDA": 63.4}, {"member": "HfO2", "r²SCAN+rVV10": 63.9, "r²SCAN": 65.2, "PBEsol": 64.1, "LDA": 64.0}, {"member": "ZrO2", "r²SCAN+rVV10": 62.0, "r²SCAN": 63.3, "PBEsol": 62.4, "LDA": 62.8}], "agreement": {"margin": 0.3, "all methods": {"on_each_member's_sign": {"agree": 3, "disagree": 0}, "on_each_pair's_order": {"agree": 3, "disagree": 0}}, "r²SCAN against r²SCAN+rVV10": {"on_each_member's_sign": {"agree": 3, "disagree": 0}, "on_each_pair's_order": {"agree": 3, "disagree": 0}, "mean_difference": 1.3, "mean_absolute_difference_as_percent_of_the_mean_size": 2.1, "mean_absolute_difference_in_changes_between_members_as_percent_of_their_mean_size": 0.0}, "PBEsol against r²SCAN+rVV10": {"on_each_member's_sign": {"agree": 3, "disagree": 0}, "on_each_pair's_order": {"agree": 3, "disagree": 0}, "mean_difference": 0.3, "mean_absolute_difference_as_percent_of_the_mean_size": 0.5, "mean_absolute_difference_in_changes_between_members_as_percent_of_their_mean_size": 10.5}, "LDA against r²SCAN+rVV10": {"on_each_member's_sign": {"agree": 3, "disagree": 0}, "on_each_pair's_order": {"agree": 3, "disagree": 0}, "mean_difference": 0.467, "mean_absolute_difference_as_percent_of_the_mean_size": 0.7, "mean_absolute_difference_in_changes_between_members_as_percent_of_their_mean_size": 36.8}}}]}